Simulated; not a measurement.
{"formula": "BaTb2Te4", "space_group": "Pnma", "property": "electric field gradients and quadrupole couplings", "method": {"name": "r²SCAN+rVV10", "program": "our DFT code", "known_error": "In our tests on 74 crystals, 83 quadrupole couplings of various elements lay typically 10% from the measured ones, and within 25% four times in five, though small ones can be far off."}, "notes": ["The gradients are for atoms at rest. Vzz is the tensor's principal value of largest size. A coupling is the size of eQVzz/h, for the isotope's tabulated quadrupole moment Q (Stone, IAEA, INDC(NDS)-0833, 2021). A site's number counts its element's sites in the structure's order.", "Spin–orbit coupling is left out, which can move the gradients at and beside Te. In our tests it moved some heavy elements' by next to nothing, and Bi's in Bi₂Se₃ by over half.", "Any hyperfine field from the 4f moments of Tb is left out.", "The remaining notes are on the crystal's structure and ground state.", "Tb is calculated as trivalent, with its 4f electrons held in the core, so their moment and levels are left out. Its PAW file is pslibrary's, regenerated with an added f projector that was set by agreement with VASP.", "Without spin–orbit coupling, a narrow gap in r²SCAN+rVV10 of a compound of Sb, Te, Hg or Tl can be too wide as well as too narrow.", "With spin–orbit coupling a gap in r²SCAN+rVV10 is usually too narrow, so it needn't be nearer the real one than the gap without.", "The ground state's values with spin–orbit coupling are our DFT code's without it, plus the changes that VASP finds in r²SCAN, since our DFT code can't add it with our PAW files that hold 4f electrons in the core."], "caution": "Some of these results are doubtful; see the notes after them.", "structure": {"cell": {"a": 13.714, "b": 4.462, "c": 16.214}, "sites": [["Ba", "4c", 0.2387, 0.25, 0.1694], ["Tb", "4c", 0.0598, 0.25, 0.3909], ["Tb", "4c", 0.0812, 0.25, 0.9035], ["Te", "4c", 0.0911, 0.25, 0.5769], ["Te", "4c", 0.2952, 0.25, 0.8382], ["Te", "4c", 0.3718, 0.25, 0.5291], ["Te", "4c", 0.4731, 0.25, 0.2839]], "relaxed_in": "r²SCAN+rVV10", "starting_structure": "a measured one from the Crystallography Open Database"}, "values": {"sites": {"Ba": {"Vzz_1e21_V_per_m2": 1.01, "asymmetry": 0.66, "Vzz_axis": "along b", "isotope": "137Ba", "quadrupole_coupling_size_MHz": 5.77, "highest_NQR_line_MHz": 3.09}, "Tb1": {"Vzz_1e21_V_per_m2": null}, "Tb2": {"Vzz_1e21_V_per_m2": null}, "Te1": {"Vzz_1e21_V_per_m2": -4.24, "asymmetry": 0.53}, "Te2": {"Vzz_1e21_V_per_m2": -2.78, "asymmetry": 0.38}, "Te3": {"Vzz_1e21_V_per_m2": -3.97, "asymmetry": 0.23}, "Te4": {"Vzz_1e21_V_per_m2": -5.26, "asymmetry": 0.21}}}, "ground_state": {"method": "r²SCAN+rVV10", "program": "our DFT code", "energy_above_hull_meV_per_atom": 0, "magnetic_order_without_4f_moments": "none"}, "notes_on_the_results": {"notes": ["In 10²¹ V/m², Vzz comes out as −2.36 (asymmetry 0.46) at Tb1 and −0.66 (asymmetry 0.93) at Tb2. That isn't given as a value, since the 4f electrons are frozen as a round shell, which leaves out their own gradient.", "Where the asymmetry is near 1, Vzz's sign and axis say little.", "The remaining notes are on the crystal's structure and ground state.", "The ground state's band edges weren't searched for again with spin–orbit coupling, so its gap with that may be too wide."]}, "run_times": {"this_property": ["Our DFT code, r²SCAN+rVV10 single point with electric field gradients (28 atoms, 60 k-points): 42 s on 16 vCPUs (AMD EPYC)."]}}